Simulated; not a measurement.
{"series": "Core levels after a step on α-cristobalite SiO₂(101) with 4.9 single silanols per nm²: first SiMe₂(NMe₂)₂ binds at O–H and loses NMe₂ as HNMe₂; and in this step H₂O replaces the grafted group's L with OH, releasing HL", "what_changes": "which ligand L reacts", "about": "These values are gathered from the members' own records, and the series may have further members that aren't given here. A pair of members is compared in the methods that have both. The methods disagree on it if two put it in opposite orders, each by more than any stated margin, and it's otherwise too close to tell if one is within that margin. Signs are counted likewise. A percentage is null where the mean size is within the margin. Agreement between methods doesn't show that they're right.", "quantities": [{"quantity": "Si 2p3/2 binding energy from the clean face's vacuum level, in eV", "methods_and_checks": ["Plane-wave PAW DFT in VASP 6.6.1, as the difference of total energies with and without a core hole, corrected on a surface for the hole's periodic images. Each functional takes the same structure, which r²SCAN+rVV10 in our DFT code relaxed, mostly from a learned potential's proposal. Each element's binding energies are tied to one measured line, so the functionals' agreement on their size shows little, and it's their changes between members that test them. The runs have a frozen core, and on our test molecules r²SCAN's 2p shifts of Al, Si, P and S were on average 6 to 7% larger than all-electron PySCF's, by up to 0.6 eV, and some metals' were off by as large a share or more. A small shift whose initial- and final-state parts nearly cancel can be off by a larger one. A member with unlike atoms of an element gives the sort that its note names. Unless the quantity names an element, that atom can be of another element from one member to the next, as the one that binds comes first. Outside metals each face has its own zero, its vacuum level, so a change of binding energy between faces includes that of their potentials, and spectra wouldn't show it as it stands. Members can differ in their site and coverage, and their own records have the known errors."], "members": [{"member": "Me", "note": "2p3/2 of Si in C3H10NOSi, bonded to O, N and C, and to O of the surface; its sort is unchecked against measurements", "r²SCAN": 107.48, "HSE06": 107.52, "PBEsol": 107.36}, {"member": "NMe₂", "note": "2p3/2 of Si in C2H7OSi, bonded to O and 2 C, and to O of the surface; its sort is unchecked against measurements", "r²SCAN": 107.24, "HSE06": 107.28, "PBEsol": 107.14}], "agreement": {"margin": 0.1, "all methods": {"on_each_member's_sign": {"agree": 2, "disagree": 0}, "on_each_pair's_order": {"agree": 1, "disagree": 0}}, "HSE06 against r²SCAN": {"on_each_member's_sign": {"agree": 2, "disagree": 0}, "on_each_pair's_order": {"agree": 1, "disagree": 0}, "mean_difference": 0.04, "mean_absolute_difference_as_percent_of_the_mean_size": 0.0, "mean_absolute_difference_in_changes_between_members_as_percent_of_their_mean_size": 0.0}, "PBEsol against r²SCAN": {"on_each_member's_sign": {"agree": 2, "disagree": 0}, "on_each_pair's_order": {"agree": 1, "disagree": 0}, "mean_difference": -0.11, "mean_absolute_difference_as_percent_of_the_mean_size": 0.1, "mean_absolute_difference_in_changes_between_members_as_percent_of_their_mean_size": 8.3}}}, {"quantity": "O 1s binding energy from the clean face's vacuum level, in eV", "methods_and_checks": ["Plane-wave PAW DFT in VASP 6.6.1, as the difference of total energies with and without a core hole, corrected on a surface for the hole's periodic images. Each functional takes the same structure, which r²SCAN+rVV10 in our DFT code relaxed, mostly from a learned potential's proposal. Each element's binding energies are tied to one measured line, so the functionals' agreement on their size shows little, and it's their changes between members that test them. The runs have a frozen core, and on our test molecules r²SCAN's 2p shifts of Al, Si, P and S were on average 6 to 7% larger than all-electron PySCF's, by up to 0.6 eV, and some metals' were off by as large a share or more. A small shift whose initial- and final-state parts nearly cancel can be off by a larger one. A member with unlike atoms of an element gives the sort that its note names. Unless the quantity names an element, that atom can be of another element from one member to the next, as the one that binds comes first. Outside metals each face has its own zero, its vacuum level, so a change of binding energy between faces includes that of their potentials, and spectra wouldn't show it as it stands. Members can differ in their site and coverage, and their own records have the known errors."], "members": [{"member": "Me", "note": "1s of O in C3H10NOSi, bonded to H and Si; its sort is unchecked against measurements", "r²SCAN": 538.18, "HSE06": 538.16, "PBEsol": 538.16}, {"member": "NMe₂", "note": "1s of O in C2H7OSi, bonded to H and Si; its sort is unchecked against measurements", "r²SCAN": 538.06, "HSE06": 538.04, "PBEsol": 538.04}], "agreement": {"margin": 0.1, "all methods": {"on_each_member's_sign": {"agree": 2, "disagree": 0}, "on_each_pair's_order": {"agree": 1, "disagree": 0}}, "HSE06 against r²SCAN": {"on_each_member's_sign": {"agree": 2, "disagree": 0}, "on_each_pair's_order": {"agree": 1, "disagree": 0}, "mean_difference": -0.02, "mean_absolute_difference_as_percent_of_the_mean_size": 0.0, "mean_absolute_difference_in_changes_between_members_as_percent_of_their_mean_size": 0.0}, "PBEsol against r²SCAN": {"on_each_member's_sign": {"agree": 2, "disagree": 0}, "on_each_pair's_order": {"agree": 1, "disagree": 0}, "mean_difference": -0.02, "mean_absolute_difference_as_percent_of_the_mean_size": 0.0, "mean_absolute_difference_in_changes_between_members_as_percent_of_their_mean_size": 0.0}}}, {"quantity": "C 1s binding energy from the clean face's vacuum level, in eV", "methods_and_checks": ["Plane-wave PAW DFT in VASP 6.6.1, as the difference of total energies with and without a core hole, corrected on a surface for the hole's periodic images. Each functional takes the same structure, which r²SCAN+rVV10 in our DFT code relaxed, mostly from a learned potential's proposal. Each element's binding energies are tied to one measured line, so the functionals' agreement on their size shows little, and it's their changes between members that test them. The runs have a frozen core, and on our test molecules r²SCAN's 2p shifts of Al, Si, P and S were on average 6 to 7% larger than all-electron PySCF's, by up to 0.6 eV, and some metals' were off by as large a share or more. A small shift whose initial- and final-state parts nearly cancel can be off by a larger one. A member with unlike atoms of an element gives the sort that its note names. Unless the quantity names an element, that atom can be of another element from one member to the next, as the one that binds comes first. Outside metals each face has its own zero, its vacuum level, so a change of binding energy between faces includes that of their potentials, and spectra wouldn't show it as it stands. Members can differ in their site and coverage, and their own records have the known errors."], "members": [{"member": "Me", "note": "1s of C in C3H10NOSi, bonded to 3 H and N; its sort is unchecked against measurements", "r²SCAN": 291.05, "HSE06": 291.08, "PBEsol": 291.02}, {"member": "NMe₂", "note": "1s of C in C2H7OSi, bonded to 3 H and Si; its sort is unchecked against measurements", "r²SCAN": 289.92, "HSE06": 289.96, "PBEsol": 289.96}], "agreement": {"margin": 0.1, "all methods": {"on_each_member's_sign": {"agree": 2, "disagree": 0}, "on_each_pair's_order": {"agree": 1, "disagree": 0}}, "HSE06 against r²SCAN": {"on_each_member's_sign": {"agree": 2, "disagree": 0}, "on_each_pair's_order": {"agree": 1, "disagree": 0}, "mean_difference": 0.035, "mean_absolute_difference_as_percent_of_the_mean_size": 0.0, "mean_absolute_difference_in_changes_between_members_as_percent_of_their_mean_size": 0.9}, "PBEsol against r²SCAN": {"on_each_member's_sign": {"agree": 2, "disagree": 0}, "on_each_pair's_order": {"agree": 1, "disagree": 0}, "mean_difference": 0.005, "mean_absolute_difference_as_percent_of_the_mean_size": 0.0, "mean_absolute_difference_in_changes_between_members_as_percent_of_their_mean_size": 6.2}}}, {"quantity": "shift from the substrate's own line, of a surface atom that the species has changed, in eV", "methods_and_checks": ["Plane-wave PAW DFT in VASP 6.6.1, as the difference of total energies with and without a core hole, corrected on a surface for the hole's periodic images. Each functional takes the same structure, which r²SCAN+rVV10 in our DFT code relaxed, mostly from a learned potential's proposal. Each element's binding energies are tied to one measured line, so the functionals' agreement on their size shows little, and it's their changes between members that test them. The runs have a frozen core, and on our test molecules r²SCAN's 2p shifts of Al, Si, P and S were on average 6 to 7% larger than all-electron PySCF's, by up to 0.6 eV, and some metals' were off by as large a share or more. A small shift whose initial- and final-state parts nearly cancel can be off by a larger one. A member with unlike atoms of an element gives the sort that its note names. Unless the quantity names an element, that atom can be of another element from one member to the next, as the one that binds comes first. Outside metals each face has its own zero, its vacuum level, so a change of binding energy between faces includes that of their potentials, and spectra wouldn't show it as it stands. Members can differ in their site and coverage, and their own records have the known errors."], "members": [{"member": "Me", "note": "1s of surface O bonded to Si, and to Si of the species; its sort is unchecked against measurements", "r²SCAN": -0.19, "HSE06": -0.21, "PBEsol": -0.15}, {"member": "NMe₂", "note": "1s of surface O bonded to Si, and to Si of the species; its sort is unchecked against measurements", "r²SCAN": -0.35, "HSE06": -0.38, "PBEsol": -0.32}], "agreement": {"margin": 0.1, "all methods": {"on_each_member's_sign": {"agree": 2, "disagree": 0}, "on_each_pair's_order": {"agree": 1, "disagree": 0}}, "HSE06 against r²SCAN": {"on_each_member's_sign": {"agree": 2, "disagree": 0}, "on_each_pair's_order": {"agree": 1, "disagree": 0}, "mean_difference": -0.025, "mean_absolute_difference_as_percent_of_the_mean_size": 9.3, "mean_absolute_difference_in_changes_between_members_as_percent_of_their_mean_size": 6.3}, "PBEsol against r²SCAN": {"on_each_member's_sign": {"agree": 2, "disagree": 0}, "on_each_pair's_order": {"agree": 1, "disagree": 0}, "mean_difference": 0.035, "mean_absolute_difference_as_percent_of_the_mean_size": 13.0, "mean_absolute_difference_in_changes_between_members_as_percent_of_their_mean_size": 6.3}}}]}